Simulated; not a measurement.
{"formula": "Sc6SiS5", "space_group": "C2/m", "property": "phonon-limited electrical resistivity", "method": {"name": "Harmonic phonons and their coupling to the electrons by linear response in r²SCAN, without spin–orbit coupling, and then the Boltzmann equation, whose result our own script scales to the converged plasma energy", "program": "dft", "known_error": "In our tests it gave 0.35 to 1.6 times the measured resistivities of 37 compounds, and typically 0.85 times."}, "notes": ["The mesh of phonons stands for a supercell 11 Å wide. The electrons' smearing of 0.4 eV, with which the phonons were calculated, can hide a weak charge-density wave. For the sums over the Fermi surface, the phonons and their coupling were interpolated onto a much denser mesh.", "The resistivity that is given without an axis is the inverse of the conductivity's mean over directions, the mean free path is a mean too, and the plasma energy a root mean square.", "The wire is a square one along the best of three directions at right angles, whose walls scatter every electron diffusely. Wires in other directions may differ: in our two tests on cubic metals, they gave up to 7% more in NiAl, and about twice as much in ReO₃.", "In our tests on 20 superconductors, λ in r²SCAN was typically 1.5 times the value inferred from experiment."], "caution": "Some of these results are doubtful; see the notes after them.", "values": {"resistivity_300K_microohm_cm": 24, "principal_resistivity_300K_microohm_cm": [22, 24, 27], "directions_of_principal_resistivity": ["at 46° to c", "along b", "at 26° to a"], "resistivity_rise_300K_percent_per_K": 0.38, "resistivity_77K_microohm_cm": 2.6, "resistivity_of_8nm_wire_along_best_of_three_axes_300K_microohm_cm": 42, "current_weighted_mean_free_path_300K_nm": 6.1, "drude_lifetime_300K_fs": 9.5, "electronic_thermal_conductivity_by_wiedemann_franz_300K_W_per_m_K": 31, "plasma_energy_eV": 4.6, "principal_plasma_energy_eV": [4.3, 4.6, 4.9], "directions_of_principal_plasma_energy": ["at 27° to a", "along b", "at 46° to c"], "root_mean_square_fermi_speed_1e6_m_per_s": 0.58, "states_of_both_spins_at_fermi_level_per_eV_per_atom": 0.45, "electron_phonon_coupling_lambda": 0.39, "transport_electron_phonon_coupling": 0.48, "phonon_energy_below_which_half_of_the_transport_coupling_lies_meV": 22, "phonon_energy_below_which_half_of_the_resistivity_at_77K_lies_meV": 20}, "structure": {"cell": {"a": 6.442, "b": 11.165, "c": 6.446, "beta": 109.47}, "sites": [["Sc", "4i", 0.2467, 0, 0.7549], ["Sc", "8j", 0.2464, 0.1638, 0.247], ["Si", "2a", 0, 0, 0], ["S", "2d", 0, 0.5, 0.5], ["S", "4g", 0, 0.3332, 0], ["S", "4h", 0, 0.1681, 0.5]], "relaxed_in": "r²SCAN", "starting_structure": "a calculated one from the Alexandria database"}, "ground_state": {"method": "r²SCAN", "program": "dft", "energy_above_hull_meV_per_atom": 3, "magnetic_order": "none"}, "notes_on_the_results": {"notes": ["The density of states is averaged over much less than 0.1 eV, and a mean over that range differs from it.", "In μΩ cm, the resistivity is 1207 times the transport coupling, λ_tr, over the square of the plasma energy in eV, times 0.92 for how fully 300 K excites the phonons, and times 0.97 for the rest: the current favours the states that scatter least, and the bands change within kT of the Fermi level. The rise with temperature and the value at 77 K are by Ziman's formula, which at 77 K lay 10 to 80% above the full Boltzmann equation in our tests.", "The mean free path isn't scaled to the converged plasma energy, and its convergence with the mesh for the Fermi surface wasn't checked. With an eighth of the points on the mesh for the Fermi surface, the resistivity comes out 2% lower, and changes by up to 2% along single directions, and the wire's differs by 1%. The full mesh's density of states is within 3% of the converged one. The phonons' own mesh wasn't refined. At q = (0, 1, 0), q = (0, 1, 0.5), q = (0.5, 0.5, 0) and q = (0.5, 0.5, −0.5) in the reciprocal axes of the cell that is given, where a distortion would double the primitive cell, the phonons are merely interpolated, so an instability there could be missed."]}, "run_times": {"this_property": ["r²SCAN single point, 2 runs (12 atoms): 7 s (36 k-points) and 43 s (8×8×8 k-mesh) on 4 vCPUs (Intel Xeon 6975P-C).", "r²SCAN relaxation (12 atoms, 192 k-points, 4 steps): 30 s on 4 vCPUs (Intel Xeon 6975P-C).", "r²SCAN DFPT electron–phonon coupling with its ground state, Boltzmann resistivity and Eliashberg equations (12 atoms, 162 k-points, 6-point q-mesh, 3,072-point fine k- and q-mesh): 85 min on 60 vCPUs (Intel Xeon).", "Together these used 85 vCPU-hours."]}}